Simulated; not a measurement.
{"formula": "Ce3Zn11", "space_group": "Immm", "property": "magnetic ground state among collinear orders", "method": {"name": "r²SCAN", "program": "dft", "known_error": "On compounds of Ce, Yb and the actinides in our tests, it told rightly whether a magnet has a net moment or is an antiferromagnet in 29 of 41, and gave moments to 30 of 43 that have no magnetic order."}, "notes": ["The moments are spins alone, and a site's is that within a sphere whose radius is about 0.4 of its atom's shortest bond.", "A label such as Ce1 counts that element's sites, in the structure's order.", "The polarisation is averaged over about 0.1 eV.", "r²SCAN leaves the 4f electron of trivalent Ce at the Fermi level, which can make an insulator a metal. A partly filled 4f shell has several states in r²SCAN, and a calculation can end in one that is up to 0.1 eV per atom above the lowest.", "r²SCAN can give a metal moments that are too large, or that the real one lacks, and can choose the wrong order.", "The moment on Ce is the spin alone, without the orbital moment, which opposes the spin and is usually larger."], "caution": "Some of these results are doubtful; see the notes after them.", "structure": {"cell": {"a": 4.462, "b": 8.748, "c": 13.257}, "sites": [["Ce", "2a", 0, 0, 0], ["Ce", "4i", 0, 0, 0.2955], ["Zn", "2d", 0.5, 0, 0.5], ["Zn", "4h", 0, 0.1817, 0.5], ["Zn", "8l", 0, 0.2848, 0.1405], ["Zn", "8l", 0, 0.3575, 0.3428]], "relaxed_in": "r²SCAN", "starting_structure": "a calculated one from the Materials Project"}, "values": {"magnetic_order": "ferromagnetic", "kind_of_order_is_decided_in_this_method": false, "net_moment_μB_per_formula_unit": 3.5, "magnetisation_T": 0.16, "site_moments_μB": {"Ce1": 1.07, "Ce2": 0.83}, "list_of_orders": [{"order": "spins opposed in half of the Ce1–Ce2 pairs at 3.92 Å, none of the Ce1–Ce1 pairs at 4.46 Å, all of the Ce2–Ce2 pairs at 5.06 Å and all at 5.41 Å", "energy_meV_per_magnetic_atom": -45}, {"order": "parallel spins with another filling of the orbitals", "energy_meV_per_magnetic_atom": -43}, {"order": "spins opposed in none of the Ce1–Ce2 pairs at 3.92 Å, all of the Ce1–Ce1 pairs at 4.46 Å, half of the Ce2–Ce2 pairs at 5.06 Å and none at 5.41 Å", "energy_meV_per_magnetic_atom": -19.1}, {"order": "spins opposed in all of the Ce1–Ce2 pairs at 3.92 Å, none of the Ce1–Ce1 pairs at 4.46 Å, all of the Ce2–Ce2 pairs at 5.06 Å and none at 5.41 Å", "energy_meV_per_magnetic_atom": -6.6}, {"order": "parallel spins", "energy_meV_per_magnetic_atom": 0}]}, "ground_state": {"method": "r²SCAN", "program": "dft", "energy_above_hull_meV_per_atom": 7}, "notes_on_the_results": {"notes": ["By their coarse meshes of k-points, the list's energies can be several meV off.", "The magnetic order is undecided, since the states that were compared may fill their orbitals differently. The values are for the one that ends lowest.", "This is the lowest state found from 12 collinear starts. The list's distances and energies, per Ce, are from rougher runs with fewer k-points, on the structure relaxed from parallel spins. With the full k-points, and relaxed only where that promised a gain, the best other state lies 44 meV per Ce higher. The list leaves out further states, from −14.8 up.", "The rougher runs and the final ones disagree by far more than their k-points explain, so they probably reached different fillings of the orbitals. So the differences from parallel spins in the list aren't couplings of the spins, and the order is in doubt."]}}